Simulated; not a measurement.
{"formula": "LiCa4F10", "space_group": "C2/m", "property": "refractive index and optical absorption", "method": {"name": "r²SCAN by independent particles, moved to HSE06's gap, without excitons, local fields, phonons or spin–orbit coupling", "program": "dft", "known_error": "We have no test on magnets, and in our tests on 54 other crystals with direct gaps over 1.2 eV, it missed the refractive index measured below the gap by 3% on average."}, "notes": ["In a magnet one shift for all transitions is crude, and those within an ion's own shell, which colour many such crystals, are missing.", "The onsets share the error of HSE06's gap. We have no test on such magnets, and in our tests on 44 magnetic insulators of 3d metals HSE06 missed the measured gap by 0.7 eV on average.", "Coordinates of k are in the reciprocal axes of the conventional cell.", "The remaining notes are on the crystal's structure and ground state.", "Where the moments lie on non-metals, the gap in r²SCAN can be far narrower than a hybrid functional's.", "r²SCAN can choose the wrong magnetic order, or give one to a crystal that really has none."], "caution": "The crystal's structure or ground state is in some doubt; see the notes after the results.", "structure": {"cell": {"a": 6.667, "b": 3.837, "c": 14.935, "beta": 96.39}, "sites": [["Li", "2a", 0, 0, 0], ["Ca", "4i", 0.1932, 0, 0.6059], ["Ca", "4i", 0.4205, 0, 0.1825], ["F", "4i", 0.0727, 0, 0.1284], ["F", "4i", 0.1532, 0, 0.4471], ["F", "4i", 0.2332, 0, 0.7644], ["F", "4i", 0.3699, 0, 0.0216], ["F", "4i", 0.4603, 0, 0.341]], "relaxed_in": "r²SCAN", "starting_structure": "a calculated one from the Alexandria database"}, "values": {"refractive_index_at_long_wavelengths": 1.5, "electronic_permittivity": 2.25, "refractive_index_at_589_nm": 1.52, "refractive_index_at_589_nm_by_polarisation": {"at 28° from c": 1.45, "along b": 1.46, "at 22° from a": 1.65}, "birefringence_at_long_wavelengths": 0.163, "birefringence_at_589_nm": 0.204, "abbe_number": 26, "onset_of_direct_absorption_at_1_per_μm_eV": 3.76, "onset_above_band_gap_eV": 0.02, "onset_of_direct_absorption_at_10_per_μm_eV": 3.99, "direct_absorption_at_589_nm_per_μm": 0, "efficiency_of_an_ideal_solar_cell_0.5_μm_thick_by_direct_absorption_percent": 0.4}, "ground_state": {"method": "r²SCAN", "program": "dft", "energy_above_hull_meV_per_atom": 34, "magnetic_order": "ferromagnetic", "kind_of_order_is_decided_in_this_method": false}, "notes_on_the_results": {"notes": ["Every transition is moved up by 1.74 eV, which makes the least direct gap 3.75 eV, as in HSE06. That is also its band gap, to within 0.02 eV.", "The transition across r²SCAN's least direct gap, at the zone-boundary point k = (1, 0, −0.5), is weak: its Kane energy 2|p|²/m is 0.12 eV, as a mean over polarisations. No transition at that point up to 3.0 eV higher has a mean Kane energy of 1 eV.", "Some polarisation reaches 1 per μm at 3.75 eV, and at 3.86 eV all of them do, a spread of 0.12 eV. The first polarisation lies at 37° from a and the last at 30° from c, 77° apart.", "Up to 11 eV, the mean ε₂, smoothed by 0.1 eV, has peaks of 1.1 at 4.3 eV, 0.38 at 5.8 eV and 0.53 at 6.4 eV.", "The remaining notes are on the crystal's structure and ground state.", "The crystal's relaxation began in space group R-3m with 15 atoms in the primitive cell, and didn't keep that symmetry.", "The magnetic order is undecided, since an order that lay near or below parallel spins in rougher runs has no final run on this structure."]}, "run_times": {"this_property": ["HSE06 single point with band energies (15 atoms, 48 k-points, bands at 5 k-points, spin-polarised): 49 s on 16 vCPUs (Intel Xeon).", "r²SCAN single point with independent-particle optics (15 atoms, 200 k-points, 100-point k-mesh for the optics, 120 bands, k·p interpolation between the k-points, spin-polarised): 43 s on 16 vCPUs (Intel Xeon).", "r²SCAN single point with independent-particle optics (15 atoms, 200 k-points, 1 k-point for the optics, 42 empty bands, spin-polarised): 21 s on 16 vCPUs (AMD EPYC).", "Together these used 30 vCPU-minutes."]}}